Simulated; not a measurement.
{"title": "Ag dissolved in Mo₃Al", "series": ["Ag in intermetallic compounds, on a host atom's site", "Guests in Mo₃Al, on the Al site", "Guests in Mo₃Al, on the Mo site"], "method": "Plane-wave PAW DFT in our DFT code, in a neutral periodic cell of the ideal crystal, of fixed size, at 0 K, with no zero-point energy or spin–orbit coupling. The learned potential PET-MAD-S 1.6 proposed starting structures, and gives none of the values. r²SCAN relaxed them with quicker settings: a 2×2×2 k-mesh, a smearing of 0.2 eV, coarser grids, larger cores for a host's late metals, and plane waves that fade out around 390 eV. r²SCAN's energies are single points at those structures, on a 5×5×5 mesh (interpolated from a coarser one) with that cutoff at 450 eV and a search for lower electronic and magnetic states, and are extrapolated from a smearing of 0.1 eV to none. PBEsol, RPBE and optB86b-vdW gave single points on the coarse mesh, with spin only where r²SCAN has moments and with those structures stretched to each one's own lattice, and take r²SCAN's correction for the mesh.", "definitions": "A solution energy is that of putting one guest atom in the crystal, and is positive where that costs energy. The guest comes from face-centred cubic Ag. A removed host atom goes to a reservoir at either of two limits. Each is where the host meets that pure element (body-centred cubic Mo; face-centred cubic Al) or, if that comes first, where the other element's vacancies cost nothing. Each method has its own limits, which are named as in r²SCAN. These are outer bounds, which ignore antisites, the host's other compounds and any that the guest would form. A relaxation volume is by how much the defect would swell a free crystal, from the cell's pressure. The strain energy is roughly what that swelling would take off the solution energy, and hasn't been taken off. A route's highest saddle includes the making of any vacancy, and so is its activation energy in equilibrium, along its easiest direction. Routes and sites that aren't listed aren't compared, and may be lower.", "known_errors": "These solution energies haven't been checked against measurements. In compounds, activation energies were on average 51% off the measured ones, and 9 of 10 were too high. That misses our mark for the values. In tests, a final mesh 1.6 times as dense moved 9 solution energies by 0.03 eV on average (0.9% of their size, and 0.06 eV at most). Cells of twice the size moved 15 solution energies by 0.05 eV on average (1.4% of their size, and 0.19 eV at most). VASP in our DFT code's place moved 9 solution energies by 0.01 eV on average (0.3% of their size, and 0.03 eV at most).", "doubts": ["Some of these results are doubtful; see the notes after them."], "host": {"name": "Mo₃Al", "structure": "Cr₃Si type (A15)", "space_group": "Pm-3n (223)", "r²SCAN lattice constants, Å": [4.947, 4.947, 4.947], "r²SCAN bulk modulus, GPa": 235, "supercell": "128 sites, at least 13.99 Å from their images", "formation energy, eV per atom": {"r²SCAN": -0.26, "PBEsol": -0.24, "RPBE": -0.23, "optB86b-vdW": -0.23}, "r²SCAN mean Bader charges, e": {"Mo": -0.39, "Al": 1.18}, "r²SCAN chemical potentials, in eV from the pure elements'": {"Mo-rich": {"Mo": 0.0, "Al": -1.03}, "Al-rich": {"Mo": -0.34, "Al": 0.0}}}, "sites": {"on the Mo site": {"solution energy, eV": {"against pure Mo": {"r²SCAN": 2.54, "PBEsol": 2.36, "RPBE": 2.39, "optB86b-vdW": 2.37}, "Mo-rich": {"r²SCAN": 2.54, "PBEsol": 2.36, "RPBE": 2.39, "optB86b-vdW": 2.37}, "Al-rich": {"r²SCAN": 2.2, "PBEsol": 2.04, "RPBE": 2.08, "optB86b-vdW": 2.06}}, "agreement": "r²SCAN, PBEsol, RPBE and optB86b-vdW put its value against pure Mo from 2.36 to 2.54 eV, a spread of 7% of r²SCAN's value.", "in r²SCAN": {"guest's nearest atoms' distances, Å": {"Mo": [2.6, 2.6, 3.06, 3.06, 3.06, 3.06, 3.06, 3.06, 3.07, 3.07], "Al": [2.74, 2.75, 2.75, 2.75]}, "guest's Bader charge, e": -0.86, "guest's Bader volume, Å³": 18.1, "guest's moment, μB": 0.0, "relaxation volume, Å³": 3.4, "those distances in the perfect crystal, Å": {"Mo": [2.47, 2.47, 3.03, 3.03, 3.03, 3.03, 3.03, 3.03, 3.03, 3.03], "Al": [2.77, 2.77, 2.77, 2.77]}, "guest's distance from the site, Å": 0.0, "largest move of a host atom, Å": 0.13, "strain energy of the fixed cell, eV": 0.0, "atoms around the guest (x y z from it, Å)": "Mo -2.60 0.00 0.01; Mo 2.60 0.00 0.01; Al -1.23 0.00 -2.45; Al 1.23 2.45 0.00; Al 1.23 -2.46 0.00; Al -1.23 0.00 2.46; Mo 1.27 1.24 -2.49; Mo -1.27 2.50 -1.24; Mo 1.27 -1.24 -2.49; Mo -1.27 2.50 1.24; Mo -1.27 -2.50 1.24; Mo -1.27 -2.50 -1.24; Mo 1.27 -1.24 2.50; Mo 1.27 1.24 2.50"}}, "on the Al site": {"solution energy, eV": {"against pure Al": {"r²SCAN": 2.63, "PBEsol": 2.32, "RPBE": 2.48, "optB86b-vdW": 2.35}, "Mo-rich": {"r²SCAN": 1.6, "PBEsol": 1.37, "RPBE": 1.56, "optB86b-vdW": 1.44}, "Al-rich": {"r²SCAN": 2.63, "PBEsol": 2.32, "RPBE": 2.48, "optB86b-vdW": 2.35}}, "agreement": "r²SCAN, PBEsol, RPBE and optB86b-vdW put its value against pure Al from 2.32 to 2.63 eV, a spread of 12% of r²SCAN's value.", "in r²SCAN": {"guest's nearest atoms' distances, Å": {"Mo": [2.79, 2.79, 2.79, 2.79, 2.79, 2.79, 2.79, 2.79, 2.79, 2.79, 2.79, 2.79]}, "guest's Bader charge, e": -0.74, "guest's Bader volume, Å³": 16.0, "guest's moment, μB": 0.0, "relaxation volume, Å³": 2.8, "those distances in the perfect crystal, Å": {"Mo": [2.77, 2.77, 2.77, 2.77, 2.77, 2.77, 2.77, 2.77, 2.77, 2.77, 2.77, 2.77]}, "guest's distance from the site, Å": 0.0, "largest move of a host atom, Å": 0.03, "strain energy of the fixed cell, eV": 0.0, "atoms around the guest (x y z from it, Å)": "Mo 2.50 1.25 0.00; Mo 1.25 0.00 -2.50; Mo 0.00 2.50 -1.25; Mo 0.00 2.50 1.25; Mo 1.25 0.00 2.50; Mo -1.25 0.00 2.50; Mo 2.50 -1.25 0.00; Mo 0.00 -2.50 1.25; Mo -2.50 1.25 0.00; Mo -2.50 -1.25 0.00; Mo -1.25 0.00 -2.50; Mo 0.00 -2.50 -1.25"}}}, "compared": {"Mo-rich": {"lowest of these sites": {"r²SCAN": "Al site", "PBEsol": "Al site", "RPBE": "Al site", "optB86b-vdW": "Al site"}, "each route's highest saddle over the guest on its lowest site, eV": {"by Mo vacancies": {"r²SCAN": 6.66, "PBEsol": 6.68, "RPBE": 6.05, "optB86b-vdW": 6.35}}}, "Al-rich": {"lowest of these sites": {"r²SCAN": "Mo site", "PBEsol": "Mo site", "RPBE": "Mo site", "optB86b-vdW": "Mo site"}, "each route's highest saddle over the guest on its lowest site, eV": {"by Mo vacancies": {"r²SCAN": 5.38, "PBEsol": 5.37, "RPBE": 4.91, "optB86b-vdW": 5.12}}}}, "notes_on_the_results": {"doubts": ["The route by Mo vacancies has doubts, which its own record lists."]}, "run_times": ["r²SCAN relaxation of the perfect supercell, in our DFT code (128 atoms): 73 s on 16 vCPUs (AMD EPYC).", "r²SCAN single points at the full cutoff, on the fine mesh with a search for lower electronic states, and on the coarse mesh, in our DFT code, 3 runs (128 atoms): 38 to 42 s each on one H100.", "single points in PBEsol, RPBE, optB86b-vdW, in our DFT code, 3 runs (128 atoms): 11 to 15 s each on one H100.", "relaxations of a reference crystal or molecule in each functional, in our DFT code, 8 runs (1 to 8 atoms): 5 to 21 s each on 8 vCPUs (AMD EPYC, Intel Xeon).", "a search for single sites' forms with the learned potential PET-MAD-S 1.6, which only proposes structures, 2 runs (128 atoms): 127 to 144 s each on 4 vCPUs (Intel Xeon).", "r²SCAN relaxations of one site, in our DFT code, 2 runs (128 atoms): 158 to 193 s each on 8 vCPUs (AMD EPYC 9755)."]}